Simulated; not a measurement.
{"formula": "AuIrTe4", "space_group": "P2/m", "property": "orbital make-up of the electronic states", "method": {"name": "r²SCAN+rVV10, with Löwdin's projections of the states", "program": "our DFT code", "known_error": "In our tests on 61 crystals, our DFT code and VASP agreed within 0.05 eV on a centre and 1 point on a share nine times in ten, but another choice of orbitals often changes a share by 10 to 60% of itself, and typically moves a centre by 0.1 eV, or by 0.3 for an early metal's d and 0.7 for a metal's p."}, "notes": ["Our DFT code projects the states on free atoms' orbitals, made orthogonal by Löwdin's method, and our own script averages over energy, so counts and shares are approximate.", "A shell's centre is the mean energy of the middle 80% of its filled states, over all its element's atoms, and its marks are the means around their 10% and 90% points. Its count includes its share of the bonds, so a formally empty shell has one too.", "Energies are from the Fermi level, and states are counted down to −12 eV, or −17 for Te 5s and Te 5p. A shell may have gaps between its marks, so its centre is a mean and needn't be a level. Weight in a distant band can pull a mark far out, and the centre too.", "Densities of states are of both spins, and are converged to about 5%, except beside narrow peaks and in dips. Those at the Fermi level are averaged over about 0.1 eV, so beside a steep edge they take in its tail.", "The rest of the states lies in shells that aren't named, such as most elements' outer s, or in no orbital, as between the atoms. Most metals' empty p shells aren't projected on, so their neighbours' counts and shares take in part of that weight.", "These states are calculated without spin–orbit coupling, which would split Au 5d, Ir 5d and Te 5p."], "structure": {"cell": {"a": 5.297, "b": 4.031, "c": 7.455, "beta": 90.96}, "sites": [["Au", "1a", 0, 0, 0], ["Ir", "1f", 0, 0.5, 0.5], ["Te", "2m", 0.2834, 0, 0.3812], ["Te", "2n", 0.2254, 0.5, 0.821]], "relaxed_in": "r²SCAN+rVV10", "starting_structure": "a calculated one from the Alexandria database"}, "values": {"filled_shells": {"Au 5d": {"electrons_per_atom": 9.5, "centre_eV": -5.26, "lower_mark_eV": -6.5, "upper_mark_eV": -3.6}, "Ir 5d": {"electrons_per_atom": 8.0, "centre_eV": -3.3, "lower_mark_eV": -5.5, "upper_mark_eV": -1.5}, "Te 5s": {"electrons_per_atom": 1.9, "centre_eV": -11.97, "lower_mark_eV": -13.4, "upper_mark_eV": -7.0}, "Te 5p": {"electrons_per_atom": 4.1, "centre_eV": -3.76, "lower_mark_eV": -6.6, "upper_mark_eV": -1.2}}, "states_at_the_fermi_level_per_eV_per_atom": 0.14, "mean_states_per_eV_per_atom_in_ranges_from_the_fermi_level": {"−1.5 to 0 eV": 0.39, "−0.3 to 0 eV": 0.081, "0 to 0.3 eV": 0.32, "0 to 1.5 eV": 0.45}, "shares_at_the_fermi_level_percent": {"Te 5p": 67, "Ir 5d": 13, "Au 5d": 11, "Te 5s": 5, "the rest": 4}, "states_at_the_fermi_level_per_eV_per_atom_of_its_element": {"Au 5d": 0.092, "Ir 5d": 0.11, "Te 5s": 0.01, "Te 5p": 0.14}}, "ground_state": {"method": "r²SCAN+rVV10", "program": "our DFT code", "energy_above_hull_meV_per_atom": 0, "magnetic_order": "none"}, "notes_on_the_results": {"notes": ["Within 1.5 eV of the Fermi level the density of states, per eV and atom and averaged over about 0.1 eV, is highest (0.87) at the lower end of that range. Within 1.5 eV of the Fermi level it is lowest (0.076) at −0.15 eV.", "The remaining notes are on the crystal's structure and ground state.", "Spin–orbit coupling takes the ground state's density of states at the Fermi level from 0.14 to 0.17 per eV per atom."]}, "run_times": {"this_property": ["Our DFT code, r²SCAN+rVV10 single point with density of states (6 atoms, 315 k-points, 1,872-point k-mesh for the density of states): 27 s on 16 vCPUs (AMD EPYC)."]}}